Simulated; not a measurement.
{"formula": "BaVSe3", "space_group": "P2_1/m", "property": "Bader charges", "method": {"name": "r²SCAN+rVV10, with Bader's analysis of the density", "program": "our DFT code", "known_error": "In our tests on over 100 crystals, our DFT code's and VASP's mean charges of an element differed by 0.01 e in the median, and by about 0.3 e at most, in perchlorates, where our DFT code's match a calculation with all the electrons."}, "notes": ["Sites are numbered by element in the order of the structure's list, and are given only where an element's atoms differ by 0.05 e or more.", "A Bader charge is not an oxidation state: in a salt it's usually smaller, and in an alloy it also counts how the atoms share the space.", "Our own script averages the atoms' charges, and gives any maximum of the density on a bond between two like atoms of a non-metal or metalloid to those atoms.", "The remaining notes are on the crystal's structure and ground state.", "Without a U, the gap in r²SCAN+rVV10 of a compound with moments on an open d shell can be several times too narrow.", "r²SCAN+rVV10 can choose the wrong magnetic order, or give one to a crystal that really has none."], "caution": "The crystal's structure or ground state is in some doubt; see the notes after the results.", "structure": {"cell": {"a": 6.44, "b": 6.765, "c": 6.656, "beta": 109.94}, "sites": [["Ba", "2e", 0.2121, 0.25, 0.3044], ["V", "2e", 0.5817, 0.25, 0.9509], ["Se", "2e", 0.8565, 0.25, 0.8116], ["Se", "4f", 0.3257, 0.5071, 0.7521]], "relaxed_in": "r²SCAN+rVV10", "starting_structure": "a calculated one from the Alexandria database"}, "values": {"mean_charges_e": {"Ba": 1.5, "V": 1.4, "Se": -0.97}, "charges_of_unlike_sites_e": {"Se1": -0.92, "Se2": -0.99}, "mean_basin_volumes_Å3": {"Ba": 27.9, "V": 10.5, "Se": 32.6}}, "ground_state": {"method": "r²SCAN+rVV10", "program": "our DFT code", "energy_above_hull_meV_per_atom": 26, "magnetic_order": "ferromagnetic", "kind_of_order_is_decided_in_this_method": false}, "notes_on_the_results": {"notes": ["The remaining notes are on the crystal's structure and ground state.", "The crystal's relaxation began in space group P2_1/c with 20 atoms in the primitive cell, and ended within 0.03 Å of the higher symmetry of space group P2_1/m.", "The crystal lies 26 meV per atom above another structure of this formula, one from the Materials Project in space group Cmc2_1.", "Another structure of this formula, a measured one (COD 1521756) in space group P6_3/mmc, lies 12 meV per atom below the crystal.", "The magnetic order is undecided, since the lowest states are too close to rank with confidence.", "The gap depends on the order: in r²SCAN+rVV10 and on the same k-points, another state, with opposed spins and no net moment, has a gap that is 0.09 eV wider."]}, "run_times": {"this_property": ["Our DFT code, r²SCAN+rVV10 single point with Bader charges (20 atoms, 72 k-points, spin-polarised): 74 s on 16 vCPUs (Intel Xeon)."]}}